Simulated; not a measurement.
{"formula": "PaSn2Se4", "space_group": "Pbam", "property": "relaxed structure and formation energy", "method": {"name": "r²SCAN+rVV10", "program": "dft", "known_error": "On compounds of Pa to Cm in our tests, with or without rVV10, it missed over 50 measured formation enthalpies by 0.07 to 0.08 eV per atom and 147 volumes by 2.2% on average. Its competing phases and elements may have used any of our builds. Put on one zero, their energies agreed within 0.13 meV per atom in nine of ten, but about one magnetic run in fifty ended in another state."}, "notes": ["A learned potential took the relaxation's first steps, and DFT finished it. No distortion of lower symmetry was looked for, except any that an order of spins or orbitals brings, so the crystal may be unstable against one.", "The values with spin–orbit coupling rest on a further run, with no atom moved and the spins started along c. All the others leave it out. With Pa to Cm we haven't tested the coupling's effect on the formation energy against measurement, and it can differ much between functionals and between programs.", "The hull is built from a list of measured and predicted phases of these elements, in the same method. Most of those were relaxed by a learned potential and then loosely by DFT, which in a few left the potential's cell as it was.", "In our tests the cohesive energies of Th to Cm missed by up to 1 eV per atom.", "A label such as Se1 counts that element's sites, in the structure's order.", "Our list of phases has no other structure of this formula, so none was compared.", "Few compounds of Pa have been made, so a missing competing phase is likelier than usual.", "A partly filled 5f shell has several states in r²SCAN, and a calculation can end in one that is up to 0.1 eV per atom above the lowest, with another gap and another ranking of the magnetic orders.", "The moments on protactinium are the spins alone, without the orbital moment, which opposes the spin and is usually as large or larger. The real moments on protactinium, and their order, may be quite different, or they may vanish.", "Protactinium has no stable isotope, so this crystal is radioactive.", "Its gap is called direct or indirect in the zone of the magnetic cell, which is twice as large as the crystal's primitive cell and folds its bands. r²SCAN puts the filled 5f levels of protactinium too high and the empty ones too low, so the real gap may be much wider than r²SCAN's.", "With spin–orbit coupling a gap in r²SCAN+rVV10 is usually too narrow, so it needn't be nearer the real one than the gap without.", "r²SCAN+rVV10 can choose the wrong magnetic order, or give one to a crystal that really has none."], "caution": "Some of these results are doubtful; see the notes after them.", "values": {"formation_energy_eV_per_atom": -0.919, "energy_above_hull_meV_per_atom": 56, "cohesive_energy_eV_per_atom": 4.43, "band_gap_eV": 0.61, "gap_is_direct": false, "least_direct_gap_eV": 0.67, "density_g_per_cm3": 6.03, "volume_Å3_per_atom": 30.84, "magnetic_order": "antiferromagnetic", "kind_of_order_is_decided_in_this_method": true, "net_moment_μB_per_formula_unit": 0.0, "formation_energy_with_spin_orbit_eV_per_atom": -0.912, "band_gap_with_spin_orbit_eV": 0.45, "dimensions_of_bonding": 1, "is_polar": false, "nearest_neighbours_Å": {"Sn–Se": 2.76, "Pa–Se": 2.85}, "neighbours": {"Pa": "6 Se (2 at 2.85 and 4 at 2.88 Å) [PaSe₆ octahedron]", "Sn": "3 Se (1 at 2.76 and 2 at 2.78 Å) [SnSe₃ trigonal pyramid]", "Se1": "2 Sn at 2.78 Å and 1 Pa at 2.85 Å", "Se2": "1 Sn at 2.76 Å and 2 Pa at 2.88 Å"}, "lowest_mixture_of_other_formulas": [{"formula": "SnSe", "space_group": "Pnma", "share_of_atoms": 0.571, "formation_energy_eV_per_atom": -0.478, "structure_is_from": "the Materials Project"}, {"formula": "PaSe2", "space_group": "Pnma", "share_of_atoms": 0.429, "formation_energy_eV_per_atom": -1.637, "structure_is_by_analogy": true}], "energy_above_that_mixture_meV_per_atom": 56}, "structure": {"cell": {"a": 7.925, "b": 13.107, "c": 4.157}, "sites": [["Pa", "2a", 0, 0, 0], ["Sn", "4h", 0.1589, 0.339, 0.5], ["Se", "4g", 0.1198, 0.7946, 0], ["Se", "4h", 0.2422, 0.0408, 0.5]], "relaxed_in": "r²SCAN+rVV10", "before_relaxation": {"source": "a calculated one from the Alexandria database", "space_group": "Pbam", "cell": {"a": 7.968, "b": 13.784, "c": 4.157}, "sites": [["Pa", "2a", 0, 0, 0], ["Sn", "4h", 0.1652, 0.3433, 0.5], ["Se", "4g", 0.1092, 0.8023, 0], ["Se", "4h", 0.2414, 0.0369, 0.5]]}}, "notes_on_the_results": {"notes": ["Through its 6 Se, Pa shares edges with 2 Pa and 4 Sn. Through its 3 Se, Sn shares edges with 2 Pa, and corners with 2 Sn (Sn–Se–Sn 97°).", "The strongest bonds, judged by their lengths, form chains, and the shortest contact between those is Sn–Se at 3.50 Å.", "The formation energy is relative to tetragonal Pa, grey Sn and trigonal Se.", "Spin–orbit coupling changes the gap by at most a third, and on average narrows the direct gaps by under a third of the least one, so the bands are taken not to be inverted by it. Its band edges weren't searched for again with spin–orbit coupling, so its gap with that may be too wide."]}, "run_times": {"relaxation_and_ground_state": ["The learned potential PET-MAD, first guess at the structure, which DFT may not use (14 atoms): 13 s on 4 vCPUs (AMD EPYC).", "r²SCAN+rVV10 single point (14 atoms, 30 k-points, spin-polarised): 44 s on 4 vCPUs (AMD EPYC).", "r²SCAN+rVV10 single point, 9 runs (spin-polarised): from 18 s (14 atoms, 112 k-points, light settings) to 3.9 min (28 atoms, 75 k-points, light settings) on 16 vCPUs, summing to 15 min.", "r²SCAN+rVV10 relaxation, 4 runs (spin-polarised): from 2.0 min (14 atoms, 48 k-points, 9 steps) to 4.5 min (28 atoms, 24 k-points, 8 steps) on 16 vCPUs, summing to 11 min.", "r²SCAN+rVV10 single point (14 atoms, 112 k-points, light settings): 5 s on 16 vCPUs (AMD EPYC).", "r²SCAN+rVV10 single point with band energies, 3 runs (28 atoms, spin-polarised): from 68 s (18 k-points, bands at 12 k-points) to 2.0 min (48 k-points, bands at 67 k-points) on 16 vCPUs, summing to 4.7 min.", "r²SCAN+rVV10+SOC single point with band energies (28 atoms, 18 k-points, bands at 12 k-points): 89 s on 16 vCPUs (Intel Xeon).", "Together these used 8.5 vCPU-hours."]}}